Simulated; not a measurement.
{"formula": "Rb3Sc3TiSe8", "space_group": "R-3m", "property": "effective masses", "method": {"name": "r²SCAN+rVV10 without spin–orbit coupling or phonons, as the bare bands' conductivity masses, averaged over each edge's carriers at 300 K", "program": "The DFT code and BoltzTraP2 26.3.1", "known_error": "In our tests against HSE06 with spin–orbit coupling, r²SCAN's mean masses were 8% off for the electrons of 12 semiconductors and 13% off for the holes of nine, which were mostly too light."}, "notes": ["A carrier's mass is the harmonic mean over directions.", "The distance to the next band is the least at one k-point, among the states within 0.1 eV of the edge.", "Spin–orbit coupling splits a degenerate valence top, and can make the holes' density-of-states mass lighter."], "caution": "The crystal's structure or ground state is in some doubt; see the notes after the results.", "values": {"electron_mass_mₑ": 1.7, "electron_masses_by_direction_mₑ": {"in the ab plane": 1.3, "along c": 4.2}, "electron_density_of_states_mass_mₑ": 2.0, "effective_density_of_conduction_states_at_300_K_per_cm3": 7.2e+19, "conduction_bottom_at": "Γ", "distance_to_the_next_conduction_band_eV": 0.02, "hole_mass_mₑ": 0.53, "hole_masses_by_direction_mₑ": {"in the ab plane": 0.36, "along c": 10}, "hole_density_of_states_mass_mₑ": 1.4, "effective_density_of_valence_states_at_300_K_per_cm3": 4.3e+19, "valence_top_at": "Γ", "distance_to_the_next_valence_band_eV": 0.0}, "structure": {"cell": {"a": 7.763, "c": 24.044}, "sites": [["Rb", "9d", 0.5, 0, 0.5], ["Sc", "9e", 0.5, 0, 0], ["Ti", "3a", 0, 0, 0], ["Se", "6c", 0, 0, 0.2708], ["Se", "18h", 0.1609, 0.8391, 0.0609]], "relaxed_in": "r²SCAN+rVV10", "starting_structure": "a calculated one from the Alexandria database"}, "ground_state": {"method": "r²SCAN+rVV10", "program": "dft", "energy_above_hull_meV_per_atom": 11, "magnetic_order": "none"}, "notes_on_the_results": {"notes": ["Two bands meet at the valence top, to within 5 meV.", "The remaining notes are on the crystal's structure and ground state.", "At its size, the gap in r²SCAN+rVV10 is typically 20 to 40% too narrow, by our tests, and can be under half the real one."]}, "run_times": {"this_property": ["r²SCAN+rVV10 single point with band energies, 6 runs (15 atoms, 4×4×4 k-mesh): from 9 s (bands at 24 k-points) to 63 s (bands at 320 k-points) on 16 vCPUs, summing to 3.2 min.", "BoltzTraP2, band interpolation and Boltzmann transport (15 atoms, 5 bands, 444 irreducible k-points): 20 s on 4 vCPUs (AMD EPYC).", "Together these used 52 vCPU-minutes."]}}